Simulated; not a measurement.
{"formula": "Y2Se3", "space_group": "Fddd", "property": "point defect", "of": {"defect": "O on Se's site", "site": ["Se", "16e", 0.368, 0.125, 0.125]}, "method": {"name": "r²SCAN+rVV10 supercell at one k-point, searched from several starting structures in PBEsol, corrected for its size, and set against HSE06's band edges", "program": "VASP 6.6.1, with our DFT code for the band edges and the permittivity, and pydefect 0.10.1 for the correction"}, "notes": ["Charges from +2 to −2 were calculated, in a supercell of 60 atoms whose images lie 11.5 Å apart. There, at one mean-value k-point, away from Γ, VASP relaxed 18 defect structures with PBEsol, and then, with r²SCAN+rVV10, the best at each charge that the defect held. A relaxation stops, often at its first step in the second functional, once it is predicted to gain under 4 meV more in the first or 8 meV in the second, and that gain is counted. One that runs out of steps may have up to 50 meV left. The size correction (after Kumagai and Oba) uses a static permittivity of 14.3 to 15.1 by axis. Of two sites it is on the one that is lowest at a charge of 0, by 0.26 eV in PBEsol. Its other charges were started only there, and on another site its levels may differ.", "O₂ is taken as no richer than at 1000 K and 1 bar, and all else is at 0 K.", "An electron that might trap itself beside it wasn't sought. Only the nearest neighbours are listed, so longer bonds may be left out.", "The remaining notes are on the crystal's structure and ground state.", "The gap in r²SCAN+rVV10 is typically 20 to 30% too narrow, by our tests."], "caution": "Some of these results are doubtful; see the notes after them.", "structure": {"origin_choice": 2, "cell": {"a": 8.176, "b": 11.46, "c": 24.404}, "sites": [["Y", "16g", 0.125, 0.125, 0.0409], ["Y", "16g", 0.125, 0.125, 0.3779], ["Se", "16e", 0.368, 0.125, 0.125], ["Se", "32h", 0.1178, 0.3729, 0.2063]], "relaxed_in": "r²SCAN+rVV10", "starting_structure": "a calculated one from the Materials Project"}, "values": {"host_band_gap_eV": 2.07, "stable_charges": [0], "transition_levels": [], "formation_energy_with_fermi_level_at_valence_band_top_eV": {"0": 1.25}, "formation_energy_with_fermi_level_in_mid_gap_eV": 1.25, "growth_for_these_energies": {"favours_the_defect": "most", "chemical_potentials_from_elements_at_0_K_eV": {"O": -3.43, "Se": -0.23}, "in_equilibrium_with": ["solid Y₂O₂Se from the Materials Project"]}}, "ground_state": {"method": "r²SCAN+rVV10", "program": "our DFT code", "energy_above_hull_meV_per_atom": 0, "magnetic_order": "none"}, "notes_on_the_results": {"notes": ["Aligned by the mean electrostatic potential, HSE06's valence-band top lies 0.26 eV below r²SCAN+rVV10's, and its conduction-band bottom 0.16 eV above r²SCAN+rVV10's, whose gap is 1.65 eV with the supercell's settings. Unless it is said below, a deep level stays put while those edges move, so its depth changes by that edge's shift.", "The defect is neutral at every Fermi level, with no level in the gap.", "At a charge of 0, it has 3 Y at 2.20 Å, where Se had 4 Y at 2.86 Å (of which 1 Y is now 3.79 Å away), and lies 0.9 Å off the site.", "With the Fermi level at the valence-band top, the formation energy is 2.48 eV at a charge of +2. By these runs that charge is never stable, and in a larger cell the defect may not keep it."], "on_the_method": {"known_error": "This sort of defect wasn't checked systematically, but donors' levels deeper than 0.1 eV were 0.4 eV from measured ones on average, and anion vacancies' 0.6 eV; formation energies were 0.5 eV off for Schottky and Frenkel pairs, nearly all in halides, and a like calculation of neutral oxygen vacancies was 0.8 eV off."}}, "run_times": {"this_property": ["Our DFT code, r²SCAN single point (20 atoms, 25 k-points): 19 s on 4 vCPUs (AMD EPYC).", "Our DFT code, r²SCAN single point (20 atoms, 96 k-points): 13 s on 16 vCPUs (AMD EPYC).", "Our DFT code, r²SCAN single point with band energies (20 atoms, 25 k-points, bands at 33 k-points): 14 s on 16 vCPUs (AMD EPYC).", "Our DFT code, r²SCAN single point with band energies (20 atoms, 25 k-points, bands at 8 k-points): 22 s on 4 vCPUs (AMD EPYC).", "Our DFT code, HSE06 single point with band energies (20 atoms, 25 k-points, bands at 1 k-point): 2.8 min on 32 vCPUs (AMD EPYC).", "Our DFT code, r²SCAN single point with band energies (20 atoms, 32 k-points, bands at 4 k-points): 20 s on 4 vCPUs (AMD EPYC).", "Our DFT code, r²SCAN DFPT Γ-point phonons, permittivity and Born charges with their ground state (20 atoms, 32 k-points, further k-points of its own for the field's response): 2.4 min on 16 vCPUs (AMD EPYC).", "pydefect, finite-size charge corrections, 14 runs: 2 to 3 s each on 4 vCPUs (AMD EPYC), summing to 34 s.", "Its runs, timed or not, include those on the perfect crystal, and any on an element, but not those behind its hull of competing phases."]}}